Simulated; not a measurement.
{"formula": "TaCoZn", "space_group": "Cmcm", "property": "electric field gradients and quadrupole couplings", "method": {"name": "r²SCAN", "program": "dft", "known_error": "In our tests on 74 crystals, 83 quadrupole couplings of various elements lay typically 10% from the measured ones, and within 25% four times in five, though small ones can be far off."}, "notes": ["The gradients are for atoms at rest. Vzz is the tensor's principal value of largest size. A coupling is the size of eQVzz/h, for the isotope's tabulated quadrupole moment Q (Stone, IAEA, INDC(NDS)-0833, 2021).", "Spin–orbit coupling is left out, which can move the gradients at and beside Ta. In our tests it moved some heavy elements' by next to nothing, and Bi's in Bi₂Se₃ by over half.", "The remaining notes are on the crystal's structure and ground state.", "r²SCAN puts the magnetic metals Cr, Fe and Co too low in energy beside many of their compounds, so one that has been made can seem unstable, most of all where that element is among its competing phases."], "caution": "Some of these results are doubtful; see the notes after them.", "values": {"sites": {"Ta": {"Vzz_1e21_V_per_m2": 8.66, "asymmetry": 0.37, "isotope": "181Ta", "quadrupole_coupling_size_MHz": 664, "highest_NQR_line_MHz": 140}, "Co": {"Vzz_1e21_V_per_m2": 2.33, "asymmetry": 0.61, "Vzz_axis": "along c", "isotope": "59Co", "quadrupole_coupling_size_MHz": 23.6, "highest_NQR_line_MHz": 4.86}, "Zn": {"Vzz_1e21_V_per_m2": 7.24, "asymmetry": 0.19, "isotope": "67Zn", "quadrupole_coupling_size_MHz": 21.4, "highest_NQR_line_MHz": 6.36}}}, "structure": {"cell": {"a": 3.994, "b": 8.391, "c": 4.9}, "sites": [["Ta", "4c", 0, 0.2967, 0.25], ["Co", "4c", 0, 0.6099, 0.25], ["Zn", "4a", 0, 0, 0]], "relaxed_in": "r²SCAN", "starting_structure": "a calculated one from the Alexandria database"}, "ground_state": {"method": "r²SCAN", "program": "dft", "energy_above_hull_meV_per_atom": 72, "magnetic_order": "none"}, "notes_on_the_results": {"notes": ["By Löwdin's projections, Co's d orbitals hold 7.95 electrons, and dxy + dx²−y² − (dxz + dyz)/2 − dz² is +0.05, with z along the axis of Vzz. These counts move charge from anions to cations, so they compare only between sites with like neighbours, and to about 0.03 electron. A positive imbalance makes Vzz more positive, but uneven p orbitals, which aren't counted, often outweigh it.", "At Ta and Zn, a coarser mesh of k-points may change the gradient by up to a quarter, or by 0.04 × 10²¹ V/m² where it is small."]}, "run_times": {"this_property": ["r²SCAN single point with electric field gradients (6 atoms, 5,376 k-points): 19 s on 16 vCPUs (AMD EPYC).", "r²SCAN single point with electric field gradients (6 atoms, 2,240 k-points): 34 s on 4 vCPUs (AMD EPYC).", "r²SCAN single point (6 atoms, 1,080 k-points): 26 s on 4 vCPUs (AMD EPYC).", "Together these used 9.1 vCPU-minutes."]}}